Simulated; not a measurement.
{"formula": "Ba6TeSe5", "space_group": "C2/m", "property": "Bader charges", "method": {"name": "r²SCAN+rVV10, with Bader's analysis of the density", "program": "our DFT code", "known_error": "In our tests on over 100 crystals, our DFT code's and VASP's mean charges of an element differed by 0.01 e in the median, and by about 0.3 e at most, in perchlorates, where our DFT code's match a calculation with all the electrons."}, "notes": ["A Bader charge is not an oxidation state: in a salt it's usually smaller, and in an alloy it also counts how the atoms share the space.", "Our own script averages the atoms' charges, and gives any maximum of the density on a bond between two like atoms of a non-metal or metalloid to those atoms.", "The values leave out spin–orbit coupling.", "The remaining notes are on the crystal's structure and ground state.", "The gap in r²SCAN+rVV10 is typically 20 to 30% too narrow, by our tests.", "With spin–orbit coupling a gap in r²SCAN+rVV10 is usually too narrow, so it needn't be nearer the real one than the gap without."], "values": {"mean_charges_e": {"Ba": 1.44, "Te": -1.39, "Se": -1.44}, "mean_basin_volumes_Å3": {"Ba": 28.8, "Te": 52.6, "Se": 44.3}}, "structure": {"cell": {"a": 8.182, "b": 14.168, "c": 8.178, "beta": 109.5}, "sites": [["Ba", "4i", 0.2577, 0, 0.7442], ["Ba", "8j", 0.2435, 0.3284, 0.7458], ["Te", "2a", 0, 0, 0], ["Se", "2d", 0, 0.5, 0.5], ["Se", "4g", 0, 0.3331, 0], ["Se", "4h", 0, 0.1647, 0.5]], "relaxed_in": "r²SCAN+rVV10", "starting_structure": "a calculated one from the Alexandria database"}, "ground_state": {"method": "r²SCAN+rVV10", "program": "our DFT code", "energy_above_hull_meV_per_atom": 11, "magnetic_order": "none"}, "run_times": {"this_property": ["Our DFT code, r²SCAN+rVV10 single point with Bader charges (12 atoms, 100 k-points): 16 s on 16 vCPUs (AMD EPYC)."]}}